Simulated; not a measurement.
{"fragment": "CH3CHOH", "formula": "C2H5O", "covered_by": "CH2CHCH2*, 3 in the cell, or 2.9 a nm²", "face": "Ir(111)", "about": "Part of a network of reactions for the thermal atomic layer deposition of Ir on itself. The slab was cut from the crystal at rev-vdW-DF2's lattice (a = 3.859 Å), and is 11.1 Å thick, with its lowest 67% of atoms held. In rev-vdW-DF2's tests of this slab with Cl, CO and an adatom, a finer k-mesh than the energies' moved an energy of adsorption by up to 0.02 eV (1.0%), a wider cell (where the site was the same) by 0.05 eV (2.3%), and more held layers by 0.06 eV (2.9%), where the percentages are of those energies' mean size.", "method": "Plane-wave PAW DFT in our DFT code. rev-vdW-DF2 made the structures and vibrations, from starts that learned potentials proposed, and r²SCAN+rVV10, optB88-vdW and RPBE are single points on those structures. optB88-vdW is close kin to rev-vdW-DF2, so their agreement shows little. RPBE has no dispersion, so it binds large fragments too weakly, to the slab and to each other. A star marks what is adsorbed. Energies are electronic, with no zero-point energy unless they say so. PET-MAD ran with D3 dispersion. The slab is Ir96, with its lowest 64 atoms held, in a cell of 1.03 nm² by 27.5 Å, with a dipole correction. Its k-mesh is 2×2 shifted for structures and 3×3 shifted for energies, which are extrapolated from a Gaussian smearing of 0.2 eV. Each energy had a search for lower electronic states. rev-vdW-DF2's also tested for a magnet, and the other methods have spin only where it found one. In a bond or a structure the slab's atoms are marked (s) and the layer's (l), and z is from the slab's highest atom under the layer alone. Atoms count as bonded within 1.22 times the sum of their covalent radii plus 0.1 Å, and hollows of different stacking aren't told apart. Wavenumbers are with the slab held still, so by the reduced mass the stretch of a bond to one of its atoms is too low, by up to about half where that atom is much the lighter. The layer is held still too, so the stretch of a heavy atom's bond to one of its light atoms can be several times too low. The layer's copies are spectators, and whatever the equation names is added to them. Every structure has that same count, which stay whole on the slab but are arranged anew, and its energy is taken against the layer alone, as its own search arranged it, which needn't be the lowest way. What is added can squeeze the spectators into the rest of a small cell, which can cost more than on a wide face at this coverage. Only a metal atom that is added, bare or in a complex, may bond to spectators, and not if one of its ligands is their like. Any other bond to one counts as another species, and so as another step. Whether such a layer would form, or last at a process's temperature, isn't tested here.", "the_layer_alone_in_rev-vdW-DF2": {"copies_by_their_bonds": {"C to 1 Ir (×3)": 3}}, "known_errors": ["Against 9 binding energies of H, O and small molecules on Ru, Rh and Ir, derived from measurements, the mean absolute error was 0.33 eV (29% of the mean size) in rev-vdW-DF2, 0.49 (43%) in r²SCAN+rVV10, 0.33 (29%) in optB88-vdW and 0.29 (25%) in RPBE. In rev-vdW-DF2, all of them were too strong. RPBE's error is mostly that of NH₃ and two alkanes, which it binds too weakly or not at all. In rev-vdW-DF2, 7 differences between them of over 0.2 eV (0.61 on average) were 25% off, and 100% had the right sign. So rev-vdW-DF2 missed our pass mark (0.2 eV and 25%, with differences under 50% off and 85% right in sign). Trends between faces are barely tested. No measured case had a halogen, a precursor or a large ligand, or was on Mo or a compound.", "That check is of clean faces. Among spectators only two values were checked, water's binding among O on Ru and CO's barrier to burning among O on Rh (with 0.44 of a layer, against the measured 0.5), and the mean absolute error was 0.18 eV (20% of the mean size) in rev-vdW-DF2, 0.33 (37%) in r²SCAN+rVV10, 0.18 (21%) in optB88-vdW and 0.27 (30%) in RPBE. These are too few for a pass.", "A lower arrangement may exist. A fragment that is no step's reactant has seldom had such a start.", "Of 161 random states and tops on covered faces, a search twice as long from another seed found one lower by over 0.1 eV for 29 (18%), by 1.12 eV at most, and only a higher one for 25. It found one for 1 of the 2 that had none.", "In 14 random cases with no spin in the narrower cells, VASP's r²SCAN+rVV10 gave the saddles' heights over their two ends within 0.008 eV of this program's on average (1.0% of their mean size), and 0.04 eV at worst."], "search": "The learned potential PET-MAD relaxed 72 starts, and then 32 changes to the lowest. Some were set aside, as it bonded to a spectator (10 starts); a spectator broke up (3 starts); it broke up (2 starts). Another learned potential relaxed the lowest again. DFT relaxed 5 of the proposed structures.", "reaction": "2 CH4(g) + H2O(g) → CH3CHOH* + 2.5 H2(g)", "its_energy_eV": {"covered": {"rev-vdW-DF2": 1.38, "r²SCAN+rVV10": 1.39, "optB88-vdW": 1.4, "RPBE": 3.14, "range": "1.76 eV, 96% of their mean size (0.02 eV without RPBE)", "signs": "agree"}, "clean": {"rev-vdW-DF2": 1.14, "r²SCAN+rVV10": 1.11, "optB88-vdW": 1.12, "RPBE": 2.34}}, "rise_from_the_clean_face_eV": {"rev-vdW-DF2": 0.24, "r²SCAN+rVV10": 0.28, "optB88-vdW": 0.29, "RPBE": 0.8, "range": "0.56 eV, 139% of their mean size (0.05 eV without RPBE)", "signs": "agree"}, "in_rev-vdW-DF2": {"bonded": "C to 1 Ir; O to 1 Ir", "bonded_on_the_clean_face": "C to 1 Ir; O to 1 Ir", "bonds_to_the_slab_Å": {"C5–Ir(s)": [2.1], "O7–Ir(s)": [2.28]}, "own_bonds_Å": {"C1–H2": 1.1, "C1–H3": 1.1, "C1–H4": 1.1, "C1–C5": 1.51, "C5–H6": 1.1, "C5–O7": 1.49, "O7–H8": 0.99}, "bader_charge_e": -0.12, "bader_charges_e": {"C1": 0.01, "H2": 0.0, "H3": 0.02, "H4": -0.0, "C5": 0.26, "H6": 0.03, "O7": -0.99, "H8": 0.55}, "work_function_eV": {"the_layer_alone": 4.14, "with_it": 4.17}, "wavenumbers_cm-1": "103 115 157 246 251 314 425 521 590 725 925 987 1020 1124 1207 1313 1341 1413 1418 2899 2948 2969 3004 3441", "to_the_nearest_spectators_Å": ["H8–H(l) 2.04", "H3–H(l) 2.30", "O7–H(l) 2.41"], "structure_Å": "C1 0.00 0.00 2.86; H2 0.79 0.69 2.52; H3 0.44 -1.01 2.87; H4 -0.31 0.27 3.89; C5 -1.19 0.04 1.92; H6 -2.01 -0.60 2.29; O7 -1.78 1.41 1.97; H8 -1.03 2.04 2.02; Ir(s) -0.88 -0.46 -0.10; Ir(s) -2.25 1.86 -0.22; H(l) -1.00 4.00 2.54; H(l) -0.85 -2.79 2.19; H(l) -4.16 1.15 2.32"}, "run_times": ["a search for a fragment's layers with the learned potential PET-MAD (152 atoms): 3,305 s on 16 vCPUs (AMD EPYC).", "anneals by molecular dynamics, and relaxations with a learned potential, and not DFT (120 atoms): 92 s on one shared H100.", "relaxations with a learned potential, and not DFT, 2 runs (120 to 128 atoms): 1 to 2 s each on one shared H100.", "rev-vdW-DF2 relaxation of a slab in our DFT code, 10 runs (120 to 128 atoms): 122 to 410 s each on 16 vCPUs (AMD EPYC, Intel Xeon).", "rev-vdW-DF2 single point on a slab in our DFT code, with a search for lower electronic states, 4 runs (120 to 128 atoms): 62 to 507 s each on 16 vCPUs (AMD EPYC).", "a search for a fragment's poses with the learned potential PET-MAD (104 atoms): 730 s on 16 vCPUs (AMD EPYC).", "a search for a fragment's poses among spectators with the learned potential PET-MAD (128 atoms): 808 s on 16 vCPUs (Intel Xeon).", "r²SCAN+rVV10 single point on a slab in our DFT code, with a search for lower electronic states, 2 runs (120 to 128 atoms): 262 to 332 s each on 16 vCPUs (AMD EPYC).", "optB88-vdW single point on a slab in our DFT code, with a search for lower electronic states, 2 runs (120 to 128 atoms): 81 to 188 s each on 16 vCPUs (AMD EPYC, Intel Xeon).", "RPBE single point on a slab in our DFT code, with a search for lower electronic states, 2 runs (120 to 128 atoms): 95 to 218 s each on 16 vCPUs (AMD EPYC, Intel Xeon).", "rev-vdW-DF2 force constants of an adsorbate by finite differences in our DFT code, 2 runs (128 atoms): 1,117 to 1,615 s each on 16 vCPUs (Intel Xeon)."]}